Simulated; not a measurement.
{"formula": "Li2O2", "space_group": "C2/m", "property": "point defect", "of": {"defect": "F on O's site"}, "method": {"name": "r²SCAN supercell at one k-point, searched from several starting structures in PBEsol, corrected for its size, and set against HSE06's band edges", "program": "VASP 6.6.1, with our DFT code for the band edges and the permittivity, and pydefect 0.10.1 for the correction", "known_error": "Twenty donors' levels were 0.15 eV from measured ones on average, but the seven deeper than 0.1 eV were 0.4 off and the worst 1.4, and localised holes were up to 0.8 eV too deep; formation energies were 0.5 eV off for Schottky and Frenkel pairs, nearly all in halides, and a like calculation of neutral oxygen vacancies was 0.8 eV off."}, "notes": ["Charges from +1 to −1 were calculated, in a supercell of 96 atoms whose images lie 10.4 Å apart. There, at one mean-value k-point, away from Γ, VASP relaxed eleven defect structures with PBEsol, and then, with r²SCAN, the best at each charge that the defect held. A relaxation stops, often at its first step in the second functional, once it is predicted to gain under 4 meV more in the first or 8 meV in the second, and that gain is counted. One that runs out of steps may have up to 50 meV left. The size correction (after Kumagai and Oba) uses a static permittivity of 4.3 to 10.1 by axis.", "The remaining notes are on the crystal's structure and ground state.", "The gap in r²SCAN is typically 20 to 30% too narrow, by our tests."], "caution": "Some of these results are doubtful; see the notes after them.", "values": {"host_band_gap_eV": 4.9, "stable_charges": [0, -1], "further_charges_may_be_stable": true, "transition_levels": [{"charges": "0/-1", "above_valence_band_eV": 2.6, "below_conduction_band_eV": 2.3, "kind": "hole localised at the defect"}], "formation_energy_with_fermi_level_at_valence_band_top_eV": {"0": 0.62, "-1": 3.21}, "formation_energy_with_fermi_level_in_mid_gap_eV": 0.62, "growth_for_these_energies": {"chemical_potentials_from_elements_at_0_K_eV": {"F": -3.41, "O": -0.07}, "in_equilibrium_with": ["solid Li₂O from the Materials Project", "solid LiF from the Materials Project"]}, "unpaired_electrons": {"0": 1, "-1": 0}, "capture_of_a_carrier": {"charge_before": 0, "captures": "electron", "zero_phonon_line_eV": 2.3, "relaxation_energy_eV": 1.16, "mean_phonon_energy_meV": 67, "huang_rhys_factor": 17.2, "classical_barrier_to_nonradiative_capture_eV": 0.28, "emission_peak_if_radiative_eV": 1.14, "emission_width_at_300_K_eV": 0.71}}, "structure": {"cell": {"a": 5.631, "b": 3.473, "c": 3.885, "beta": 112.48}, "sites": [["Li", "4i", 0.2167, 0, 0.2509], ["O", "4i", 0.1133, 0, 0.6837]], "relaxed_in": "r²SCAN", "starting_structure": "a calculated one from the Alexandria database"}, "ground_state": {"method": "r²SCAN", "program": "our DFT code", "energy_above_hull_meV_per_atom": 22, "magnetic_order": "none"}, "notes_on_the_results": {"notes": ["Aligned by the mean electrostatic potential, HSE06's valence-band top lies 0.94 eV below r²SCAN's, and its conduction-band bottom 0.71 eV above r²SCAN's, whose gap is 3.25 eV with the supercell's settings. Unless it is said below, a deep level stays put while those edges move, so its depth changes by that edge's shift.", "At the level (0/−1) the hole is localised on a single O (one with 5 Li neighbours). Its energy is taken from the orbital that it empties, in the distorted cell with that orbital filled, since r²SCAN would spread it out, and moves with the valence-band top from r²SCAN to HSE06. It isn't known whether the defect can turn positive, since no starting structure put a second hole into the first one's distortion.", "At a charge of −1, it has 4 Li at 1.80 to 1.97 Å, where O had 1 O at 1.51 Å and 3 Li at 1.95 to 1.98 Å (of which 1 O is now 2.65 Å away), and lies 1.1 Å off the site. At a charge of 0 the defect has the localised hole. 76% of its orbital is on one O, with 8% on one F nearby. The O's 5 bonds to Li, of 1.82 to 1.84 Å, lengthen by between 0.04 and 0.14 Å. Farther out, one F at 2.65 Å moves most, by 0.69 Å.", "By these energies the crystal can't form from O₂ at 1000 K and 1 bar (−1.10 eV for O), so the growth that needs the least of that gas is taken, whether or not it is the best.", "At a charge of 0 the defect can capture an electron from the conduction-band bottom, which frees 2.30 eV. The atoms then move, by 3.4 amu^½ Å in mass-weighted distance, and give 1.16 eV to phonons, so the emission peaks at 1.14 eV. Of that relaxation, 0.40 eV is the correction for the cell's size, mostly for the ions' polarisation beyond it. The motion and its forces are only those within the cell. By the forces that set off that motion, the phonons' mean energy is 67 meV, and so the Huang–Rhys factor is 17. That makes the band 0.66 eV wide at half its height in the cold, and 0.71 eV at 300 K. The two states' parabolas cross 0.28 eV up, which is the classical barrier to capture without light. Any error in HSE06's gap passes into these energies. Stiff modes rule the phonons' mean energy, so the Huang–Rhys factor is a lower bound. The electron is taken from its band's edge, though by this method it first traps itself in this crystal, by 2.15 eV, which would lower the zero-phonon line by as much. In our tests in GaN, this method's emission peaks were 0.15 to 0.9 eV too low.", "By this method a hole also traps itself in the perfect crystal, by 0.99 eV, so no more than the rest of its depth binds it to the defect.", "With the Fermi level less than 1.69 eV below the conduction-band bottom its energy is below zero, so it would form until it had pushed the Fermi level back.", "Only the nearest neighbours are listed, so longer bonds may be left out. HSE06 often makes so wide a gap too narrow, by a few tenths of an eV or, in the widest, by over 2 eV, so levels may lie further from one edge or both than is given, and one just inside the true gap may be missed. The edges' error also passes into the formation energies of charged states, and of those with a shallow or localised carrier.", "The remaining notes are on the crystal's structure and ground state.", "The crystal lies 22 meV per atom above another structure of this formula, one from the Materials Project in space group P6_3/mmc."]}, "run_times": {"this_property": ["Our DFT code, r²SCAN single point (4 atoms, 245 k-points): 5 s on 4 vCPUs (AMD EPYC).", "Our DFT code, HSE06 single point with band energies (4 atoms, 144 k-points, bands at 2 k-points): 8 s on 16 vCPUs (AMD EPYC).", "Our DFT code, r²SCAN single point with band energies (4 atoms, 567 k-points, bands at 4 k-points): 6 s on 4 vCPUs (AMD EPYC).", "Our DFT code, r²SCAN DFPT Γ-point phonons, permittivity and Born charges with their ground state (4 atoms, 245 k-points, further k-points of its own for the field's response): 15 s on 4 vCPUs (AMD EPYC).", "pydefect, finite-size charge corrections, 21 runs: 2 to 3 s each on 4 vCPUs, summing to 47 s.", "Its runs, timed or not, include those on the perfect crystal, and any on an element, but not those behind its hull of competing phases."]}}